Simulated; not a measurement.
{"formula": "In3Ga2Bi2", "space_group": "C2/m", "property": "electric field gradients and quadrupole couplings", "method": {"name": "r²SCAN+rVV10", "program": "dft", "known_error": "In our tests on 74 crystals, 83 quadrupole couplings of various elements lay typically 10% from the measured ones, and within 25% four times in five, though small ones can be far off."}, "notes": ["The gradients are for atoms at rest. Vzz is the tensor's principal value of largest size. A coupling is the size of eQVzz/h, for the isotope's tabulated quadrupole moment Q (Stone, IAEA, INDC(NDS)-0833, 2021, and for Bi arXiv:2503.19488). A site's number counts its element's sites in the structure's order. The gradients are calculated with harder PAW data than usual, which can change the gradients at elements other than Bi by about a tenth.", "Spin–orbit coupling is left out, which can move the gradients at and beside In and Bi. In our tests it moved some heavy elements' by next to nothing, and Bi's in Bi₂Se₃ by over half."], "caution": "Some of these results are doubtful; see the notes after them.", "structure": {"cell": {"a": 17.826, "b": 4.349, "c": 5.075, "beta": 102.4}, "sites": [["In", "2a", 0, 0, 0], ["In", "4i", 0.3208, 0, 0.8602], ["Ga", "4i", 0.4451, 0, 0.6184], ["Bi", "4i", 0.147, 0, 0.6826]], "relaxed_in": "r²SCAN+rVV10", "starting_structure": "a calculated one from the Alexandria database"}, "values": {"sites": {"In1": {"Vzz_1e21_V_per_m2": 9.33, "asymmetry": 0.36, "isotope": "115In", "quadrupole_coupling_size_MHz": 174, "highest_NQR_line_MHz": 28.7}, "In2": {"Vzz_1e21_V_per_m2": -8.52, "asymmetry": 0.25, "isotope": "115In", "quadrupole_coupling_size_MHz": 159, "highest_NQR_line_MHz": 26.4}, "Ga": {"Vzz_1e21_V_per_m2": -7.2, "asymmetry": 0.31, "isotope": "69Ga", "quadrupole_coupling_size_MHz": 29.8, "highest_NQR_line_MHz": 15.1}, "Bi": {"Vzz_1e21_V_per_m2": -9.57, "asymmetry": 0.96, "Vzz_axis": "along b", "isotope": "209Bi", "quadrupole_coupling_size_MHz": 97.6, "highest_NQR_line_MHz": 15.0}}}, "ground_state": {"method": "r²SCAN+rVV10", "program": "dft", "energy_above_hull_meV_per_atom": 86, "magnetic_order": "none"}, "notes_on_the_results": {"notes": ["At Bi, a coarser mesh of k-points changes the gradient by 6%.", "By Löwdin's projections, Bi's p orbital along the axis of Vzz holds 1.06 electrons, and the two across it 1.05 each on average. These counts move charge from anions to cations, so they compare only between sites with like neighbours, and to about 0.03 electron. In our tests an imbalance of under 0.2 electron followed the gradient poorly.", "At In1, In2 and Ga, a coarser mesh of k-points may change the gradient by up to a quarter, or by 0.04 × 10²¹ V/m² where it is small.", "Where the asymmetry is near 1, Vzz's sign and axis say little."]}, "run_times": {"this_property": ["r²SCAN+rVV10 single point with electric field gradients, 2 runs (7 atoms, 800 eV cutoff): 50 s (1,024 k-points) and 81 s (2,240 k-points) on 16 vCPUs (AMD EPYC).", "r²SCAN+rVV10 single point (7 atoms, 480 k-points): 14 s on 16 vCPUs (AMD EPYC).", "Together these used 39 vCPU-minutes."]}}